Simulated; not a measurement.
{"material": "amorphous Si₉₅Y₅ oxynitride with 81% N", "family": "silicate glasses and oxynitrides", "design": {"base": "Si", "second": "Y", "second_percent": 5, "third": null, "third_percent": 0, "fourth": null, "fourth_percent": 0, "nitrogen": 81}, "nominal_atomic_percent": {"N": 47.33, "O": 11.1, "Si": 39.49, "Y": 2.08}, "method": "One cell of this glass, which learned potentials quenched from the melt and DFT then relaxed. One cell's values scatter about the glass's. Springs kept the hot anions from pairing. So fast a quench leaves more disorder than a real glass has, and the composition may really crystallise or unmix. VASP then calculated the cells in r²SCAN+rVV10 at one k-point, without spin. A cell counts as relaxed if no force is over 0.15 eV/Å. A learned potential proposes how the ions follow a strain or a field, and directions in which it slides are pinned. That can leave one cell's modulus a fifth too high. The moduli are Voigt's averages, an upper bound. Neighbours are counted within 1.32 times the cation's usual distance to its three nearest anions, and their means are over the cations. The mean bond length averages each kind of bond's median. The formation energy is from the elements' crystals and molecules, whose runs had their own cutoff and k-meshes, with no correction. The electrons' responses are plain r²SCAN's. The spectrum is of independent electrons on a finer mesh, with the empty bands raised by HSE06's shift. Tauc's line is fitted where α is 30,000 to 200,000 per cm, and no gap is given where it ends well below the cells' lowest transitions. The index is at 633 nm, from ε∞ in a finite field, with that spectrum's dispersion.", "check_against_measurements": {"summary": "Against measurements on dense films and bulk glasses of oxides and oxynitrides, this method's mean error, and its root-mean-square error in a change, were: density 1% low and 5% (45 cases); Young's modulus 18% low and 21% (29 cases); index 1% high and 3% (34 cases); dielectric constant κ 3% low and 37% (76 cases); Tauc gap 13% low and 23% (31 cases, and 1 with no value). Over amorphous materials of all sorts, they were 1% high and 2% for 50 bond lengths, and 1% high and 13% for 53 coordination numbers. No formation energy or thermal conductivity was compared.", "properties": {"density": {"bar": "met", "least_change_taken_as_resolved": "12%"}, "Young's modulus": {"bar": "missed, with an error in a change of 21% (23% among films), against a bar of 11% and 64% for predicting no change", "least_change_taken_as_resolved": "26%"}, "refractive index": {"bar": "missed, with an error in a change of 4.1% among films, against a bar of 3.5% and 19% for predicting no change", "least_change_taken_as_resolved": "7%"}, "dielectric constant κ": {"bar": "missed, with an error in a change of 37% (45% among films), against a bar of 15% and 90% for predicting no change", "least_change_taken_as_resolved": "45%"}, "Tauc gap": {"bar": "missed, with an error in a change of 23%, against a bar of 9% and 39% for predicting no change", "least_change_taken_as_resolved": "26%"}, "mean bond length": {"bar": "missed, with an error in a change of 2.7% among films, against a bar of 2% and 22% for predicting no change", "least_change_taken_as_resolved": "4%"}, "mean coordination number": {"bar": "missed, with an error in a change of 13% (15% among films), against a bar of 10% and 69% for predicting no change", "least_change_taken_as_resolved": "17%"}}}, "atoms_in_the_cell": {"N": 48, "O": 11, "Si": 40, "Y": 2}, "density_g_per_cm3": 3.159, "youngs_modulus_gpa": 234.248, "mean_coordination": 4.143, "mean_bond_length_angstrom": 1.782, "formation_energy_ev_per_atom": -1.413, "bulk_modulus_gpa": 162.257, "shear_modulus_gpa": 93.001, "failures": [], "structure_from_the_learned_potential": {"cubic_cell_side_angstrom": 10.419, "positions_angstrom": {"N": [[7.926, 9.615, 6.18], [7.215, 2.789, 7.827], [5.244, 6.47, 4.541], [9.695, 6.66, 0.402], [2.114, 7.269, 1.304], [6.358, 7.7, 7.49], [5.621, 5.22, 8.845], [9.127, 3.847, 0.04], [6.181, 8.012, 2.331], [8.17, 5.523, 8.483], [9.061, 1.313, 9.894], [6.802, 5.235, 6.391], [7.15, 2.365, 4.91], [3.792, 2.153, 0.693], [2.776, 0.751, 7.758], [5.671, 2.02, 2.799], [0.031, 8.578, 2.544], [6.645, 2.575, 0.138], [1.163, 2.121, 5.854], [2.171, 4.487, 1.59], [8.198, 9.301, 0.785], [7.114, 5.054, 1.817], [1.045, 7.574, 4.956], [7.531, 0.072, 8.52], [2.768, 2.313, 3.258], [4.546, 5.845, 1.989], [1.544, 10.218, 4.338], [6.929, 7.113, 10.378], [1.453, 7.496, 7.589], [3.866, 1.271, 5.201], [9.056, 4.024, 5.961], [3.529, 8.473, 3.442], [8.47, 7.625, 4.265], [8.35, 2.68, 2.453], [0.372, 3.597, 3.725], [0.12, 6.09, 2.895], [3.331, 9.001, 6.054], [7.46, 10.297, 3.312], [9.339, 8.614, 9.095], [0.741, 2.372, 1.141], [3.37, 6.252, 9.83], [0.683, 2.589, 8.548], [3.995, 6.361, 7.018], [0.209, 10.231, 7.597], [1.984, 10.201, 1.638], [3.068, 3.964, 8.312], [1.109, 4.853, 6.411], [4.004, 8.873, 0.571]], "O": [[2.615, 5.386, 3.977], [1.584, 8.862, 9.685], [0.505, 5.157, 8.975], [4.816, 3.949, 4.225], [9.572, 6.695, 6.562], [10.118, 0.903, 3.057], [5.944, 0.213, 0.994], [3.752, 8.53, 8.575], [5.989, 8.846, 4.867], [5.34, 10.385, 7.18], [9.133, 1.526, 6.605]], "Si": [[8.03, 2.62, 6.26], [6.637, 6.634, 8.825], [4.387, 2.329, 3.92], [6.762, 4.383, 7.985], [0.788, 6.563, 6.328], [7.738, 3.637, 1.097], [0.435, 7.181, 1.605], [2.195, 1.375, 4.626], [1.471, 4.126, 8.062], [3.913, 5.331, 8.483], [5.386, 1.788, 1.125], [8.525, 7.811, 0.039], [0.55, 8.723, 8.436], [4.205, 5.382, 3.673], [6.87, 9.557, 1.843], [7.484, 1.797, 9.232], [1.31, 4.907, 3.059], [5.547, 6.53, 6.282], [10.263, 2.526, 10.084], [8.555, 5.495, 6.736], [10.076, 7.5, 3.859], [10.099, 2.441, 2.575], [7.636, 9.038, 4.571], [0.765, 10.112, 2.771], [6.625, 9.436, 7.305], [2.949, 8.826, 1.856], [9.0, 0.032, 7.139], [0.355, 3.613, 5.476], [1.231, 1.312, 7.434], [3.847, 0.212, 6.571], [3.093, 5.818, 1.038], [9.534, 5.317, 9.75], [2.458, 2.74, 1.585], [5.153, 8.018, 3.736], [8.696, 10.084, 9.789], [3.066, 7.931, 9.976], [2.335, 8.763, 4.705], [7.24, 1.587, 3.43], [3.138, 7.843, 7.257], [6.179, 6.459, 1.48]], "Y": [[7.253, 4.539, 4.034], [3.061, 0.296, 10.02]]}}, "structure_relaxed_by_dft": {"cubic_cell_side_angstrom": 10.416, "positions_angstrom": {"N": [[7.931, 9.604, 6.174], [7.222, 2.795, 7.825], [5.244, 6.463, 4.531], [9.694, 6.645, 0.409], [2.113, 7.271, 1.294], [6.363, 7.699, 7.49], [5.621, 5.218, 8.838], [9.112, 3.84, 0.024], [6.171, 8.019, 2.327], [8.175, 5.525, 8.483], [9.061, 1.307, 9.885], [6.811, 5.247, 6.383], [7.128, 2.366, 4.915], [3.785, 2.151, 0.689], [2.775, 0.746, 7.749], [5.668, 2.013, 2.794], [0.015, 8.575, 2.55], [6.64, 2.581, 0.14], [1.166, 2.121, 5.851], [2.163, 4.491, 1.588], [8.197, 9.293, 0.788], [7.111, 5.06, 1.814], [1.037, 7.586, 4.965], [7.536, 0.07, 8.508], [2.781, 2.31, 3.257], [4.543, 5.841, 1.987], [1.54, 10.221, 4.33], [6.93, 7.108, 10.378], [1.459, 7.492, 7.592], [3.868, 1.267, 5.204], [9.057, 4.021, 5.959], [3.523, 8.471, 3.441], [8.447, 7.587, 4.272], [8.343, 2.689, 2.456], [0.379, 3.586, 3.723], [0.129, 6.092, 2.91], [3.334, 8.996, 6.053], [7.445, 10.288, 3.316], [9.339, 8.603, 9.097], [0.737, 2.383, 1.139], [3.364, 6.242, 9.824], [0.685, 2.587, 8.545], [4.002, 6.361, 7.015], [0.206, 10.232, 7.598], [1.968, 10.2, 1.637], [3.075, 3.956, 8.304], [1.109, 4.852, 6.411], [4.002, 8.878, 0.568]], "O": [[2.619, 5.381, 3.979], [1.58, 8.861, 9.682], [0.518, 5.151, 8.982], [4.822, 3.943, 4.226], [9.573, 6.698, 6.559], [10.104, 0.908, 3.046], [5.941, 0.219, 0.974], [3.753, 8.531, 8.576], [5.985, 8.823, 4.884], [5.346, 10.387, 7.18], [9.128, 1.525, 6.6]], "Si": [[8.024, 2.62, 6.256], [6.638, 6.639, 8.826], [4.397, 2.32, 3.924], [6.764, 4.386, 7.985], [0.794, 6.566, 6.331], [7.73, 3.64, 1.092], [0.433, 7.177, 1.61], [2.196, 1.379, 4.623], [1.474, 4.124, 8.061], [3.915, 5.33, 8.475], [5.381, 1.796, 1.12], [8.53, 7.804, 0.047], [0.548, 8.722, 8.428], [4.21, 5.372, 3.666], [6.863, 9.56, 1.836], [7.486, 1.804, 9.23], [1.314, 4.9, 3.061], [5.554, 6.545, 6.274], [10.256, 2.525, 10.079], [8.557, 5.496, 6.737], [10.063, 7.497, 3.866], [10.089, 2.449, 2.569], [7.631, 9.025, 4.57], [0.753, 10.109, 2.772], [6.626, 9.429, 7.302], [2.948, 8.831, 1.855], [8.996, 0.032, 7.133], [0.36, 3.607, 5.476], [1.232, 1.313, 7.428], [3.85, 0.205, 6.57], [3.089, 5.815, 1.036], [9.534, 5.312, 9.743], [2.455, 2.741, 1.586], [5.145, 8.016, 3.731], [8.692, 10.075, 9.787], [3.058, 7.922, 9.975], [2.329, 8.766, 4.706], [7.234, 1.588, 3.432], [3.144, 7.838, 7.256], [6.174, 6.465, 1.478]], "Y": [[7.264, 4.561, 4.033], [3.065, 0.29, 10.008]]}}, "run_times": ["melt and quench on the learned potential PET-MAD-S 1.6 (with VASP's single points, to correct its pressure), 6 runs (99 to 101 atoms): 6,646 to 6,869 s each on 4 vCPUs (AMD EPYC).", "r²SCAN+rVV10 relaxation in VASP, 6 runs (99 to 101 atoms): 277 to 424 s each on 16 vCPUs (AMD EPYC, Intel Xeon).", "r²SCAN response to a field in VASP, 4 runs (99 to 101 atoms): 569 to 1,382 s each on 16 vCPUs (AMD EPYC, Intel Xeon).", "r²SCAN+rVV10 force constants in VASP, 4 runs (99 to 101 atoms): 339 to 445 s each on 16 vCPUs (AMD EPYC, Intel Xeon).", "r²SCAN+rVV10 elastic constants in VASP, 6 runs (99 to 101 atoms): 504 to 867 s each on 16 vCPUs (AMD EPYC, Intel Xeon).", "HSE06 levels in VASP, 4 runs (99 to 101 atoms): 116 to 256 s each on 16 vCPUs (Intel Xeon).", "r²SCAN optical spectrum in VASP, 4 runs (99 to 101 atoms): 300 to 907 s each on 16 vCPUs (AMD EPYC, Intel Xeon)."]}